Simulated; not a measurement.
{"formula": "Tl2CuF4", "space_group": "I4/mmm", "property": "effective masses", "method": {"name": "r²SCAN without spin–orbit coupling or phonons, as the bare bands' conductivity masses, averaged over each edge's carriers at 300 K", "program": "The DFT code and BoltzTraP2 26.3.1"}, "notes": ["A carrier's mass is the harmonic mean over directions.", "The distance to the next band is the least at one k-point, among the states within 0.1 eV of the edge.", "The masses are averaged over magnetic domains.", "The moments are held in their order, which a real crystal may have lost at 300 K. Another order, even of nearly the same energy, can halve or double a heavy mass.", "Values are capped at 50 mₑ. A heavier mass is only rough, and the interpolation's noise can make it far too light.", "The remaining notes are on the crystal's structure and ground state.", "r²SCAN can choose the wrong magnetic order, or give one to a crystal that really has none."], "caution": "Some of these results are doubtful; see the notes after them.", "structure": {"cell": {"a": 4.187, "c": 13.504}, "sites": [["Tl", "4e", 0, 0, 0.3569], ["Cu", "2a", 0, 0, 0], ["F", "4c", 0, 0.5, 0], ["F", "4e", 0, 0, 0.1394]], "relaxed_in": "r²SCAN", "starting_structure": "a calculated one from the Materials Project"}, "values": {"electron_mass_mₑ": 4.4, "electron_masses_by_direction_mₑ": {"in the ab plane": 4.3, "along c": 4.6}, "electron_density_of_states_mass_mₑ": 3.9, "effective_density_of_conduction_states_at_300_K_per_cm3": 2e+20, "distance_to_the_next_conduction_band_of_its_spin_eV": 1.82, "hole_mass_mₑ": 1.8, "hole_masses_by_direction_mₑ": {"in the ab plane": 1.2, "along c": "over 50"}, "hole_density_of_states_mass_mₑ": 3.8, "effective_density_of_valence_states_at_300_K_per_cm3": 1.8e+20, "distance_to_the_next_valence_band_of_its_spin_eV": 0.85}, "ground_state": {"method": "r²SCAN", "program": "dft", "energy_above_hull_meV_per_atom": 13, "magnetic_order": "antiferromagnetic"}, "notes_on_the_results": {"notes": ["Holes: 1.19 mₑ in the ab plane and 11000 along c, with a harmonic mean of 1.78. Their density-of-states mass, with all bands and valleys, is 3.77 mₑ. At the edge's own wavevector, the next band of its spin lies 0.99 eV lower. Among the states within 0.1 eV of the edge, that vertical distance falls to about 0.85 eV.", "The gap of these bands, 0.59 eV, is well under HSE06's, 3.57, but HSE06 can overstate the gaps of such compounds, so either may be the nearer.", "The magnetic cell is twice as large as the crystal's primitive cell. That folds the bands, so the next band can be the same one, brought from another wavevector.", "The remaining notes are on the crystal's structure and ground state.", "The crystal lies 13 meV per atom above another structure of this formula, one from our own calculations in space group Cmce.", "In its magnetic order, a distortion strains the crystal by up to 1.8%, which is averaged out in the structure that is given.", "Without a U, the gap in r²SCAN of a compound with moments on an open d shell can be several times too narrow."], "on_the_method": {"known_error": "We have no test on magnets or on bands as narrow as its electrons', whose masses depend strongly on the functional, and whose real carriers often hop as small polarons."}}, "run_times": {"this_property": ["r²SCAN single point with band energies, 5 runs (14 atoms, 400 k-points, spin-polarised): from 20 s (bands at 64 k-points) to 42 s (bands at 285 k-points) on 16 vCPUs (Intel Xeon), summing to 2.8 min.", "BoltzTraP2, band interpolation and Boltzmann transport (14 atoms, 4 bands, 575 irreducible k-points): 6 s on 4 vCPUs (Intel Xeon).", "Together these used 46 vCPU-minutes."]}}